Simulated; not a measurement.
{"material": "amorphous Si₅₉C₄₁ at 2.474 g/cm³", "nominal_atomic_percent": {"C": 41.0, "Si": 59.0}, "how_its_cells_were_made": "Learned potentials (NEPs) cooled 6 melts of about 100 atoms (starting temperature 3300 to 3500 K) at 29 to 480 K/ps, at the stated density. Of several coolings of each, the amorphous one of lowest energy was annealed by the learned potential PET-MAD. The amorphous ones were 5 from the NEP fitted to PBEsol. VASP, in r²SCAN+rVV10 without spin, then relaxed each glass's atoms at 0 K. Springs hindered gas molecules from forming while it was hot. The density is an input. So fast a quench leaves far more dangling bonds than a real film has, and the composition may really crystallise or unmix.", "remarks": ["Some of these results are doubtful; see the notes after them."], "cells": 5, "density": {"method": "It's an input.", "g_per_cm3": 2.47}, "pressure": {"method": "The static pressure at that density, in r²SCAN+rVV10 by our DFT code.", "known_error": "It was within 1.5 GPa of VASP's in 19 films. It depends on the quench, and isn't a prediction of a deposited film's stress.", "gpa": -7.2}, "thermal_conductivity": {"method": "Calculated by the harmonic theory of Allen and Feldman, in r²SCAN+rVV10 without spin, by our plane-wave PAW DFT code. That relaxed each cell's atoms again at its volume, to 0.003 eV/Å, and found its force constants by perturbation theory, at 500 eV and the k-point (¼, ¼, ¼). They were interpolated to 4×4×4 wavevectors, with the long-ranged forces of the Born charges. Those forces are left out in cells 1, 2, 3 and 4, where the filled and empty levels at that k-point, which may be a defect's, lie within 0.5 eV, and the levels there are smeared by 0.05 eV. A mode's diffusivity sums its couplings to the others by the heat flux, and we gave that sum's delta function a Gaussian's standard deviation of 1.5 meV, which is four spacings of the lower half of the modes. The modes have Bose–Einstein statistics, and the structure is frozen at every temperature. Anharmonicity, the long free paths of sound waves, any electrons' heat and a film's interfaces are left out.", "known_error": "It failed its check, and can read far too low. For 17 films of silicon nitride, silicon and carbon at room temperature, it gave a median 0.7 of the measured value, and 0.4 to 1.0 for eight in ten. It told them apart no better than one constant does. Hydrogenated silicon came out at a third of the measured value, and a bulk diamond-like carbon at under a tenth. Three carbon films read 0.8 to 1.5 at room temperature, and 0.4 to 0.9 at 100 K.", "numerical_tests": "In tests on ten networks' cells, more k-points moved the value at 300 K by 1% or less, and the Born charges' forces by up to 3%. Twice the atoms raised silicon's by 11%. VASP's force constants, with our own sum, agreed within about 1% in one cell.", "cautions": ["Some of these results are doubtful; see the notes after them."], "at_300_k_w_per_m_k": 0.953, "its_standard_error_over_the_cells": 0.01, "by_cell_at_300_k_w_per_m_k": {"1": 0.926, "2": 0.94, "3": 0.958, "4": 0.983, "5": 0.959}, "thermal_diffusivity_at_300_k_mm2_per_s": 0.508, "by_temperature_w_per_m_k": {"100 K": 0.429, "150 K": 0.648, "200 K": 0.794, "250 K": 0.889, "300 K": 0.953, "400 K": 1.03, "500 K": 1.07, "600 K": 1.09}, "notes_on_the_results": {"cautions": ["In every cell, halving or doubling the Gaussian changes the value at 100 K by 13 to 20%."]}}, "minimum_thermal_conductivity": {"method": "Cahill and Pohl's formula, for comparison, with the speeds of sound from Voigt's averages of VASP's r²SCAN+rVV10 elastic constants. For those a learned potential proposed how the ions follow a strain.", "known_error": "For 17 films, the value at 300 K was a median 0.75 of the measured one, and 0.55 to 1.5 for eight in ten. It told them apart no better than one constant does.", "longitudinal_and_transverse_speeds_km_per_s": [8.91, 5.64], "at_300_k_w_per_m_k": 1.4, "at_high_temperature_w_per_m_k": 1.9}, "thermodynamics": {"method": "Our harmonic sums over the same r²SCAN+rVV10 modes of our DFT code, at constant volume.", "known_error": "They weren't checked against measurements. They leave out anharmonicity, expansion, the glass transition and the configurational entropy.", "heat_capacity_j_per_g_k": {"100 K": 0.202, "150 K": 0.379, "200 K": 0.534, "250 K": 0.66, "300 K": 0.758, "400 K": 0.892, "500 K": 0.972, "600 K": 1.02}, "vibrational_entropy_at_300_k_j_per_k_and_mole_of_atoms": 12.9, "zero_point_energy_mev_per_atom": 89.2}, "vibrations": {"method": "Our sums over the same harmonic r²SCAN+rVV10 modes and Allen–Feldman diffusivities of our DFT code, with the cells pooled. A participation ratio is 1 where all atoms share a mode's energy equally.", "known_error": "They weren't checked against measurements. In four cells of various glasses, VASP's wavenumbers agreed within about 5 cm⁻¹ (root mean square). So small a cell describes the lowest band poorly, and overstates a localised mode's participation ratio.", "columns": ["per cent of the modes", "their mean diffusivity in mm²/s", "per cent of the conductivity at 300 K", "their mean participation ratio at Γ", "per cent of the infrared intensity at Γ, by the Born charges of cell 5"], "by_wavenumber_per_cm": {"0 to 100": [1.2, 2.785, 10.4, 0.11, 0.0], "100 to 200": [8.9, 0.966, 24.8, 0.33, 1.2], "200 to 300": [16.9, 0.613, 27.7, 0.43, 1.8], "300 to 400": [16.8, 0.536, 21.6, 0.42, 2.1], "400 to 500": [12.8, 0.373, 10.0, 0.39, 3.6], "500 to 600": [10.6, 0.138, 2.6, 0.25, 13.6], "600 to 700": [11.2, 0.085, 1.4, 0.15, 29.5], "700 to 800": [11.6, 0.091, 1.2, 0.15, 25.9], "800 to 900": [6.7, 0.062, 0.4, 0.09, 14.2], "900 to 1000": [2.4, 0.022, 0.0, 0.04, 4.2], "1000 to 1100": [0.7, 0.011, 0.0, 0.02, 2.9], "1100 to 1200": [0.1, 0.001, 0.0, 0.02, 1.0]}}, "notes_on_the_results": {"remarks": ["1 of the 6 melts ended with crystallites or stacked layers, and is left out.", "The cells that count have small voids, as 2% of their volume lies over 2.5 Å from any atom."]}, "run_times": ["r²SCAN+rVV10 relaxation, perturbation theory and Allen–Feldman sums in our DFT code, 4 runs (100 atoms): 447 to 569 s each on 16 vCPUs (AMD EPYC).", "r²SCAN+rVV10 relaxation, perturbation theory with a field and Allen–Feldman sums in our DFT code (100 atoms): 596 s on 16 vCPUs (AMD EPYC)."]}